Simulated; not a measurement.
{"step": "As–H + H on an anion → bare As + H₂, in a cell of charge +1", "site": "a dangling bond on As, backed by one Al, one Ga and one In", "place": "1.1 Å into the In₀.₅Ga₀.₅As from interface 1, the upper As-terminated (001) face of In₀.₅Ga₀.₅As under Al₂O₃", "stack": "Al₂O₃ on As-terminated In₀.₅Ga₀.₅As(001)", "series": ["H that takes the H off one passivated site (at H106, a dangling bond on As, backed by one Al, one Ga and one In) in a stack of Al₂O₃ on As-terminated In₀.₅Ga₀.₅As(001), by that H", "the step X–H + H on an anion → bare X + H₂, in a cell of charge +1 (X is the site's own atom), at the dangling bonds in a stack of Al₂O₃ on As-terminated In₀.₅Ga₀.₅As(001)"], "model": "The clean cell has 247 atoms and is 11.8 × 11.7 Å in the plane. It repeats 20 Å of In₀.₅Ga₀.₅As and 12 Å of amorphous Al₂O₃, with no vacuum. The cell is a periodic stack of 20 Å of In₀.₅Ga₀.₅As(001), at its own r²SCAN lattice in the plane, and 12 Å of amorphous Al₂O₃, of about 3.2 g/cm³. The alloy is ordered, with In and Ga in alternate planes that are normal to the interface. The channel's two faces have 13 As–Al and 4 As–H bonds, and 4 As–As between their own atoms. The film has just enough oxygen to close every shell. The learned potentials NEP89 and PET-MAD melted the film and cooled it over about 110 ps, with restraints that kept the faces' chosen bonds, the layers and a small dipole, and kept it from crystallising. It was chosen from several such quenches for a clean gap and a weak field in the channel, in r²SCAN. r²SCAN made and undid 12 defects in it, to let it settle, and relaxed its atoms and its period. A real interface has many local structures, and this is only one model. Its faces' As was allowed to bond to the film's metal but not to O, which sets a large dipole. Seven As atoms there are threefold. In HSE06 the film's bands, and probably its defects' levels with them, lie 1.7 eV lower against the channel than on a cation-terminated (001) face, and the barrier for electrons is 1.1 eV in place of 2.8. Measured barriers are nearer the latter.", "method": "Plane-wave PAW DFT in our DFT code, with waves that fade out about a cutoff of 510 eV and end at 561, the one k-point (¼, ¼, ¼) and 0.01 eV of Gaussian smearing. A model of springs sketched routes for this step, with its possible partners and the sides from which they meet. PET-MAD and another learned potential followed those, and proposed 4 routes. The meta-GGA r²SCAN took a single point at each one's top, and relaxed the ends of each, with all atoms free in a fixed lattice. It ran a climbing-image nudged elastic band of five inner images on 1 of them. The screened hybrid HSE06 then relaxed that route's ends and band again. The values in the double range-separated hybrid HISS are single points on HSE06's structures. A charge's periodic images are removed by this study's own solution of Komsa and Pasquarello's model for layered dielectrics. A band edge is the bulk's in the same functional, lined up by the potential in its layer. Every functional's start, top and end were solved with a search for lower electronic states. This is one step at one site of one model, and another mechanism can be lower. The energies have no vibrations, tunnelling or temperature.", "known_errors": "Against 10 measured activation energies of H₂'s reaction with dangling bonds and of the H's loss, with zero-point terms, HSE06 was 0.35 eV off on average (16% of their size). That missed our marks, but beat predicting no change between like cases. The others' mean misses were: HISS 0.36 eV (17%), r²SCAN 0.39 eV (18%). At the Si and Ge of a channel, its barriers counted from H₂ in the gas were on average 0.33 eV too low (21%), and its energies to free an H atom 0.48 eV too high (18%). Some of the measured barriers count from H₂ dissolved in the oxide, which could move that first error by 0.1 eV (6%) either way. Those are all in Si, SiGe, SiC or SiO₂, and no other material's, passivant's or step's energy was checked. This stack's HSE06 barrier for holes from In₀.₅Ga₀.₅As into amorphous Al₂O₃, as a mean over its interfaces, is 1.17 eV (44%) over one laboratory's measurement. This stack's HSE06 barrier for electrons from the valence edge of In₀.₅Ga₀.₅As into amorphous Al₂O₃, as a mean over its interfaces, is 1.76 eV (52%) under the median of 2 laboratories' measurements. In 162 cases drawn at random, a wider search from another seed found a top over 0.1 eV lower in r²SCAN for 11, by up to 1.05 eV (65% of its barrier). In 124 cases, VASP's r²SCAN barrier on the same structures differed by 0.01 eV on average (0.9%). A site alone was relaxed once from the clean stack's structure, with no search for lower forms. ", "notes": ["In HSE06 and r²SCAN the step between the relaxed ends differs from its name, as As98–As101 also forms."], "conventions": "The reaction energy is the end's less the start's. Each is this route's own local minimum, with the reactants or the products side by side, and their lowest form can lie well under it. Atoms keep their numbers in the clean stack, but for added ones and the site's own H, which follow those, and z runs across the layers. Each near atom is given in one periodic image, so a bond may cross the cell's edge. An IAO charge is an atom's charge in our DFT code's intrinsic atomic orbitals. This thin cell's gap is wider than the bulk's, so it can hold a carrier on atoms that it would leave in a thick layer.", "bonds_in_HSE06": {"broken": ["As101–H248", "O247–H249"], "formed": ["As98–As101", "H248–H249"]}, "barrier_eV": {"HSE06": 1.04, "HISS": 1.24, "r²SCAN": 0.92}, "reverse_barrier_eV": {"HSE06": 0.78, "HISS": 0.94, "r²SCAN": 0.75}, "reaction_energy_eV": {"HSE06": 0.25, "HISS": 0.3, "r²SCAN": 0.17}, "eV over the neutral dangling bond alone, H₂ in the gas and a hole at the valence edge of In₀.₅Ga₀.₅As": {"start": {"HSE06": -0.5, "HISS": -0.73, "r²SCAN": -0.18}, "top": {"HSE06": 0.54, "HISS": 0.52, "r²SCAN": 0.74}, "end": {"HSE06": -0.24, "HISS": -0.43, "r²SCAN": -0.01}}, "agreement_of_the_functionals": {"spread_of_the_barrier": "0.32 eV, or 31% of HSE06's barrier", "all_give_the_reaction_energy_one_sign": true}, "paths": {"HSE06": {"distance_along_it_angstrom": [0.0, 1.2, 2.34, 3.57, 3.81, 4.64, 5.44], "uncorrected_energy_eV": [0.0, 0.39, 1.04, 0.28, 0.28, 0.36, 0.27], "lengths_angstrom": {"As98–As101": [3.5, 3.44, 2.91, 2.53, 2.53, 2.53, 2.54], "As101–H248": [1.52, 1.54, 1.84, 2.71, 2.77, 3.21, 2.96], "O247–H249": [1.02, 0.97, 1.3, 2.02, 2.04, 2.52, 2.79], "H248–H249": [2.65, 1.73, 0.95, 0.75, 0.75, 0.75, 0.75]}}, "r²SCAN": {"distance_along_it_angstrom": [0.0, 0.8, 1.62, 2.4, 3.49, 4.65, 5.58], "uncorrected_energy_eV": [0.0, 0.26, 0.43, 0.93, 0.23, 0.27, 0.19], "lengths_angstrom": {"As98–As101": [3.5, 3.47, 3.38, 2.93, 2.55, 2.55, 2.55], "As101–H248": [1.52, 1.53, 1.55, 1.83, 2.62, 3.15, 2.97], "O247–H249": [1.04, 0.98, 0.99, 1.3, 1.97, 2.42, 2.78], "H248–H249": [2.66, 2.06, 1.53, 0.96, 0.75, 0.74, 0.75]}}}, "hydrogen's_vibrations_in_r²SCAN": {"moving_atoms_with_all_others_held": ["H248", "H249"], "harmonic_modes_per_cm": {"start": [587, 669, 765, 1066, 2109, 2217], "top": ["746i", 487, 880, 1232, 1242, 1662], "end": [185, 383, 446, 481, 549, 4233]}, "zero_point_energy_to_add_eV": {"barrier": {"H": -0.118, "D": -0.084}, "reverse_barrier": {"H": -0.048, "D": -0.034}, "reaction_energy": {"H": -0.07, "D": -0.05}}}, "rates": {"about": "Estimates as (kT/h) exp(−barrier/kT), with any zero-point term above, and with no entropy or tunnelling. They are for atoms that already lie as at that end, so the supply of a reactant isn't in them. A barrier under 0.15 eV has none, nor has a path with no top between its ends, or an end that is held or that lies over a dip. The isotope ratio is from the harmonic partition functions of the modes above. An error of 0.1 eV is a factor of 18 at 125 °C, and of 6 at 400 °C.", "forward at 125 °C": {"log10_per_second": {"HSE06": 1.2, "HISS": -1.3, "r²SCAN": 2.8}, "spread_in_decades": 4.1, "rate_over_that_with_D_for_every_moving_H": 3.0}, "forward at 400 °C": {"log10_per_second": {"HSE06": 6.2, "HISS": 4.7, "r²SCAN": 7.1}, "spread_in_decades": 2.4, "rate_over_that_with_D_for_every_moving_H": 2.0}, "reverse at 125 °C": {"log10_per_second": {"HSE06": 3.7, "HISS": 1.6, "r²SCAN": 4.0}, "spread_in_decades": 2.4, "rate_over_that_with_D_for_every_moving_H": 2.7}, "reverse at 400 °C": {"log10_per_second": {"HSE06": 7.7, "HISS": 6.5, "r²SCAN": 7.9}, "spread_in_decades": 1.4, "rate_over_that_with_D_for_every_moving_H": 2.3}}, "electrons_in_HSE06": {"gap of In₀.₅Ga₀.₅As, eV": 0.52, "start": {"iao_charges": {"H248": -0.01, "H249": 0.33, "As101": -0.11, "O247": -0.8}}, "top": {"iao_charges": {"H248": -0.12, "H249": 0.22, "As101": -0.02, "O247": -0.85}}, "end": {"iao_charges": {"H248": 0.03, "H249": -0.02, "As101": -0.1, "O247": -0.94}}}, "ends_in_HSE06": {"start": [{"atom": "H248", "bonds_angstrom": {"As101": 1.524}}, {"atom": "H249", "bonds_angstrom": {"O247": 1.023}}, {"atom": "As101", "bonds_angstrom": {"H248": 1.524, "Al236": 2.459, "Ga94": 2.466, "In93": 2.703}, "bond_angles_degrees": [91.5, 93.7, 94.9, 114.0, 116.0, 128.9]}, {"atom": "O247", "bonds_angstrom": {"H249": 1.023, "Al223": 1.782, "Al225": 1.805}, "bond_angles_degrees": [112.3, 120.8, 122.4]}], "end": [{"atom": "H248", "bonds_angstrom": {"H249": 0.752}}, {"atom": "H249", "bonds_angstrom": {"H248": 0.752}}, {"atom": "As101", "bonds_angstrom": {"Al236": 2.519, "As98": 2.535, "Ga94": 2.541, "In93": 2.753}, "bond_angles_degrees": [100.6, 105.8, 107.1, 109.7, 110.2, 122.6]}, {"atom": "O247", "bonds_angstrom": {"Al223": 1.698, "Al225": 1.708}, "bond_angles_degrees": [120.9]}]}, "near_atoms_in_HSE06_angstrom": {"start": {"H249": [1.33, -1.24, 0.67], "H248": [-0.44, 0.08, -0.8], "O247": [0.83, -0.61, 1.29], "Al225": [-0.6, -1.39, 2.06], "As101": [-1.55, 1.12, -0.78], "Al223": [1.61, 0.81, 2.04], "Al236": [-1.45, 1.5, 1.65], "O116": [0.26, 1.99, 1.99], "O220": [-1.75, -0.11, 2.35], "As104": [1.73, -2.46, -0.9], "Ga94": [-0.19, 2.7, -2.1], "In89": [2.93, -0.4, -2.1], "O145": [-1.95, -2.43, 1.68], "O186": [2.97, 1.71, 1.38], "As86": [1.22, 1.13, -3.45], "O243": [0.25, -2.17, 3.37], "Ga96": [-0.2, -3.26, -2.33], "In93": [-3.26, -0.43, -2.18], "O139": [1.63, 0.5, 3.77], "As87": [-1.51, -1.71, -3.69], "O148": [-2.81, 2.52, 2.17], "O222": [3.98, -0.41, 2.66], "Al155": [0.82, -1.27, 4.78], "O217": [2.64, -3.14, 3.29], "As98": [-4.31, 3.27, -0.81]}, "top, those over 0.1 Å from the start": {"H249": [0.0, 0.0, 0.0], "H248": [-0.51, 0.27, -0.76], "O247": [0.59, -0.42, 1.08], "Al225": [-0.61, -1.35, 1.97], "As101": [-1.92, 1.45, -0.72], "Al223": [1.49, 0.82, 1.94], "Al236": [-1.5, 1.54, 1.74], "O116": [0.21, 2.07, 1.95], "As104": [1.79, -2.53, -0.63], "In89": [2.9, -0.48, -1.96], "As86": [1.21, 1.1, -3.35], "O243": [0.3, -2.1, 3.26], "Ga96": [-0.07, -3.22, -2.23], "O148": [-2.91, 2.52, 2.22], "Al155": [0.83, -1.19, 4.68], "As98": [-4.2, 3.25, -0.86]}, "end, those over 0.1 Å from the start": {"H249": [-0.57, -0.5, -1.35], "H248": [-0.18, -0.39, -0.71], "O247": [0.67, -0.46, 1.15], "Al225": [-0.57, -1.33, 1.94], "As101": [-2.26, 1.71, -0.78], "Al223": [1.47, 0.82, 1.93], "O116": [0.17, 2.08, 1.94], "O220": [-1.81, -0.09, 2.27], "As104": [1.79, -2.52, -0.64], "Ga94": [-0.3, 2.74, -2.03], "In89": [2.88, -0.47, -1.96], "As86": [1.16, 1.11, -3.32], "Ga96": [-0.06, -3.2, -2.25], "O148": [-2.92, 2.49, 2.25], "O222": [4.08, -0.42, 2.71], "Al155": [0.83, -1.16, 4.66], "As98": [-4.2, 3.34, -0.96]}}, "run_times": ["r²SCAN relaxation in our DFT code (247 atoms): 162 s on 16 vCPUs (AMD EPYC).", "r²SCAN single point with a search for lower states in our DFT code, 5 runs (246 to 248 atoms): 108 to 217 s each on 32 vCPUs (AMD EPYC, Intel Xeon).", "sketches of the reaction's routes from a model of springs: 3 s on 2 vCPUs (Intel Xeon).", "searches for saddles and their ends with a learned potential, and not DFT (248 atoms): 38 s on one shared H100.", "r²SCAN single point in our DFT code, 4 runs (248 atoms): 60 to 161 s each on 16 vCPUs (AMD EPYC, Intel Xeon).", "r²SCAN relaxation of a reaction's end in our DFT code, 9 runs (246 to 248 atoms): 153 to 456 s each on 16 vCPUs (AMD EPYC, Intel Xeon).", "search of the reaction's routes with the learned potential PET-MAD (248 atoms): 554 s on 16 vCPUs (Intel Xeon).", "r²SCAN elastic band in our DFT code (248 atoms): 788 s on 32 vCPUs (AMD EPYC).", "HSE06 relaxation in our DFT code (247 atoms): 280 s on 32 vCPUs (AMD EPYC).", "HSE06 single point with a search for lower states in our DFT code, 2 runs (246 to 247 atoms): 54 to 55 s each on one H200.", "HSE06 relaxation of a reaction's end in our DFT code (248 atoms): 441 s on 32 vCPUs (Intel Xeon).", "HSE06 relaxation of a reaction's end in our DFT code (248 atoms): 26 s on one H100.", "HSE06 elastic band in our DFT code (248 atoms): 162 s on one H100.", "HSE06 single point with a search for lower states in our DFT code, 2 runs (248 atoms): 1,289 to 2,201 s each on 60 vCPUs (Intel Xeon).", "HSE06 single point with a search for lower states in our DFT code (248 atoms): 53 s on one H100.", "HSE06 relaxation of a reaction's end in our DFT code (246 atoms): 34 s on one H200.", "HISS single point with a search for lower states in our DFT code, 3 runs (248 atoms): 1,175 to 1,794 s each on 60 vCPUs (Intel Xeon).", "HISS single point with a search for lower states in our DFT code, 2 runs (246 to 247 atoms): 64 to 81 s each on one H200.", "r²SCAN displacements of hydrogen in our DFT code, 3 runs (248 atoms): 548 to 589 s each on 16 vCPUs (Intel Xeon)."]}